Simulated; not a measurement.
{"formula": "SrGe2O5", "space_group": "P-1", "property": "Seebeck coefficient against doping and temperature", "of": {"carriers": "electrons"}, "method": {"name": "Boltzmann equation at a constant relaxation time, on HSE06's bands with spin–orbit coupling, as our own script fitted them to its levels and r²SCAN's", "program": "The DFT code and BoltzTraP2 26.3.1", "known_error": "In our only tests with gaps over 1 eV in r²SCAN, on three oxides and TiCoSb, whose gaps reach 2.2 eV, it fell short of all 14 measured coefficients, typically by a third."}, "notes": ["BoltzTraP2 interpolated the bands from 363 k-points that symmetry leaves distinct, and misses further points near the edges by about 1 meV.", "Each mass is that of one parabolic band with as many electrons and the same conductivity or Seebeck coefficient.", "The values without an axis are for grains of all orientations side by side. In so low a symmetry the axes are the conductivity's principal ones, which are found anew at each doping and temperature.", "While one sign of carrier conducts, the coefficient depends on how the relaxation time changes with energy, and not on its length. The second set of values has scattering in proportion to the density of states, which in doped crystals missed measurements by more, nearly always falling short, and sometimes had the wrong sign.", "The highest power factor is sought among the dopings of 10¹⁷ to 10²¹ per cm³ that give the coefficient the carriers' own sign, and leave the Fermi level within 0.5 eV of the gap.", "Doping only moves the Fermi level in the static crystal's bands, which is crude at 10²¹ per cm³. Phonon drag and polarons are left out, and whether the crystal can be so doped or so heated isn't calculated.", "The remaining notes are on the crystal's structure and ground state.", "The gap in r²SCAN is typically 20 to 30% too narrow, by our tests."], "caution": "Some of these results are doubtful; see the notes after them.", "values": {"net_doping_per_cm3": [1e+18, 1e+19, 1e+20, 1e+21], "seebeck_coefficient_microvolt_per_K": {"300 K": [-357, -172, -49, null], "600 K": [-447, -254, -94, null], "900 K": [-501, -305, -130, null]}, "seebeck_coefficient_with_scattering_by_density_of_states_microvolt_per_K": {"300 K": [-308, -131, -29, null], "600 K": [-398, -207, -60, null], "900 K": [-450, -256, -89, null]}, "seebeck_coefficient_by_axis_microvolt_per_K": {"best conducting": {"300 K": [-357, -172, -49, null], "600 K": [-448, -254, -94, null], "900 K": [-501, -306, -131, null]}, "second": {"300 K": [-357, -172, -49, null], "600 K": [-447, -254, -94, null], "900 K": [-501, -305, -131, null]}, "third": {"300 K": [-357, -171, -49, null], "600 K": [-447, -253, -93, null], "900 K": [-500, -305, -130, null]}}, "conductivity_over_relaxation_time_1e18_per_ohm_m_s": {"300 K": [0.08, 0.79, 7.4, null], "600 K": [0.078, 0.77, 7.3, null], "900 K": [0.075, 0.75, 7.1, null]}, "conductivity_over_relaxation_time_by_axis_1e18_per_ohm_m_s": {"best conducting": {"300 K": [0.084, 0.83, 7.8, null], "600 K": [0.082, 0.81, 7.7, null], "900 K": [0.079, 0.79, 7.5, null]}, "second": {"300 K": [0.083, 0.82, 7.6, null], "600 K": [0.08, 0.79, 7.5, null], "900 K": [0.077, 0.77, 7.3, null]}, "third": {"300 K": [0.074, 0.73, 6.8, null], "600 K": [0.071, 0.71, 6.6, null], "900 K": [0.069, 0.68, 6.5, null]}}, "fermi_level_above_the_conduction_band_bottom_eV": {"300 K": [-0.04, 0.04, 0.21, null], "600 K": [-0.14, -0.01, 0.2, null], "900 K": [-0.26, -0.07, 0.19, null]}, "conductivity_mass_in_electron_masses": {"300 K": [0.35, 0.36, 0.38, null], "600 K": [0.36, 0.37, 0.39, null], "900 K": [0.38, 0.38, 0.4, null]}, "seebeck_mass_in_electron_masses": {"300 K": [0.34, 0.35, 0.36, null], "600 K": [0.35, 0.35, 0.36, null], "900 K": [0.35, 0.35, 0.36, null]}, "highest_power_factor_over_relaxation_time_1e10_W_per_m_K2_s": {"300 K": 2.4, "600 K": 6.7, "900 K": 12}, "doping_at_that_power_factor_per_cm3": {"300 K": 2e+19, "600 K": 5e+19, "900 K": 9e+19}, "seebeck_coefficient_at_that_power_factor_microvolt_per_K": {"300 K": -129, "600 K": -132, "900 K": -135}, "gap_of_these_bands_eV": 4.34}, "structure": {"cell": {"a": 5.565, "b": 5.632, "c": 6.936, "alpha": 105.64, "beta": 101.31, "gamma": 106.67}, "sites": [["Sr", "2i", 0.3459, 0.6777, 0.2216], ["Ge", "1a", 0, 0, 0], ["Ge", "1b", 0, 0, 0.5], ["Ge", "2i", 0.3018, 0.6818, 0.7314], ["O", "2i", 0.0385, 0.9141, 0.2362], ["O", "2i", 0.0797, 0.695, 0.8798], ["O", "2i", 0.2444, 0.3592, 0.5698], ["O", "2i", 0.2899, 0.8852, 0.5803], ["O", "2i", 0.3885, 0.2244, 0.0834]], "relaxed_in": "r²SCAN", "starting_structure": "a guess, made by putting other elements into another crystal's structure, and relaxing or resizing it with learned potentials"}, "ground_state": {"method": "r²SCAN", "program": "dft", "energy_above_hull_meV_per_atom": 10, "magnetic_order": "none"}, "notes_on_the_results": {"notes": ["The bands are r²SCAN's, corrected by a fit to HSE06's own levels at 44 k-points. Near the edges the fit misses a point that is left out of it by about 2 meV, on average.", "The bands have a gap of 4.34 eV, against a gap of 3.21 eV in r²SCAN with spin–orbit coupling.", "Within 0.3 eV of their bottom, the conduction bands have minima at Γ (one valley).", "A null Seebeck coefficient at one doping is where the Fermi level would lie over 0.5 eV beyond the gap, which wasn't calculated."]}, "run_times": {"this_property": ["r²SCAN+SOC single point with band energies, 7 runs (16 atoms, 48 k-points): from 13 s (bands at 14 k-points) to 32 s (bands at 71 k-points) on 16 vCPUs (AMD EPYC), summing to 2.9 min.", "Gaussian-process model of a hybrid's correction to the bands, 3 runs: 2 to 3 s each on 4 vCPUs, summing to 7 s.", "HSE06+SOC single point with band energies, 2 runs (16 atoms, 3×3×3 k-mesh, light settings): 96 s (bands at 12 k-points) and 1.7 min (bands at 18 k-points) on 16 vCPUs (AMD EPYC).", "BoltzTraP2, band interpolation and Boltzmann transport (16 atoms, 9 bands, 363 irreducible k-points): 11 s on 4 vCPUs (Intel Xeon).", "BoltzTraP2, band interpolation and search for valleys (16 atoms, 9 bands, 363 irreducible k-points): 5 s on 4 vCPUs (Intel Xeon).", "Together these used 1.7 vCPU-hours."]}}